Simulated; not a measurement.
{"formula": "KNI", "space_group": "P2_1/c", "property": "orbital make-up of the electronic states", "method": {"name": "r²SCAN+rVV10, with Löwdin's projections of the states", "program": "our DFT code", "known_error": "In our tests on 61 crystals, our DFT code and VASP agreed within 0.05 eV on a centre and 1 point on a share nine times in ten, but another choice of orbitals often changes a share by 10 to 60% of itself, and typically moves a centre by 0.1 eV, or by 0.3 for an early metal's d and 0.7 for a metal's p."}, "notes": ["Our DFT code projects the states on free atoms' orbitals, made orthogonal by Löwdin's method, and our own script averages over energy, so counts and shares are approximate.", "A shell's centre is the mean energy of the middle 80% of its filled states, over all its element's atoms, and its marks are the means around their 10% and 90% points. Its count includes its share of the bonds, so a formally empty shell has one too.", "What a shell has below the lowest energy that is counted, as in the 2s bands of N, O and F, is left out, so its count can be short.", "Energies are from the valence-band top, and states are counted down to −12 eV, or −17 for K 3p. A shell may have gaps between its marks, so its centre is a mean and needn't be a level. Weight in a distant band can pull a mark far out, and the centre too.", "The shares of the highest filled and the lowest empty state are means over any states that are degenerate with them. Those within 0.3 eV can differ, since a flatter band nearby can outweigh that state.", "The rest of the states lies in shells that aren't named, such as most elements' outer s, or in no orbital, as between the atoms. Most metals' empty p shells aren't projected on, so their neighbours' counts and shares take in part of that weight.", "These states are calculated without spin–orbit coupling, which would split I 5p.", "The remaining notes are on the crystal's structure and ground state.", "The gap in r²SCAN+rVV10 is typically 20 to 30% too narrow, by our tests.", "With spin–orbit coupling a gap in r²SCAN+rVV10 is usually too narrow, so it needn't be nearer the real one than the gap without."], "values": {"filled_shells": {"K 3p": {"electrons_per_atom": 6.0, "centre_eV": -12.31, "lower_mark_eV": -12.4, "upper_mark_eV": -12.3}, "N 2p": {"electrons_per_atom": 3.0, "centre_eV": -6.27, "lower_mark_eV": -8.1, "upper_mark_eV": -5.3}, "I 5p": {"electrons_per_atom": 5.7, "centre_eV": -0.44, "lower_mark_eV": -0.9, "upper_mark_eV": -0.2}}, "shares_within_0.3_eV_of_the_valence_band_top_percent": {"I 5p": 98, "the rest": 1}, "shares_within_0.3_eV_of_the_conduction_band_bottom_percent": {"N 2p": 93, "the rest": 6}, "shares_of_the_highest_filled_state_percent": {"I 5p": 99, "the rest": 1}, "shares_of_the_lowest_empty_state_percent": {"N 2p": 91, "the rest": 9}}, "structure": {"cell": {"a": 10.218, "b": 4.912, "c": 9.779, "beta": 103.85}, "sites": [["K", "4e", 0.1661, 0.248, 0.4165], ["N", "4e", 0.454, 0.0611, 0.9885], ["I", "4e", 0.1862, 0.75, 0.1716]], "relaxed_in": "r²SCAN+rVV10", "starting_structure": "a calculated one from the Alexandria database"}, "ground_state": {"method": "r²SCAN+rVV10", "program": "our DFT code", "energy_above_hull_meV_per_atom": 44, "magnetic_order": "none"}, "notes_on_the_results": {"notes": ["The highest energy at which K 3p holds most of the states is −12.26 eV, and the next band begins 1.55 eV above that."]}, "run_times": {"this_property": ["Our DFT code, r²SCAN+rVV10 single point with density of states (12 atoms, 45 k-points, 396-point k-mesh for the density of states): 44 s on 16 vCPUs (Intel Xeon)."]}}